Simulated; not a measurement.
{"formula": "CaFe2Br8", "space_group": "C2/m", "property": "magnetic ordering temperature, exchange couplings and magnons", "method": {"name": "r²SCAN+U+rVV10 (U = 2.5 eV on Fe) fit to collinear orders' energies, with a classical Monte Carlo", "program": "The DFT code and UppASD 6.0.2", "known_error": "On oxides and fluorides with a U it was mostly too low, and came within a quarter of the measured ordering temperature for 7 of 9 in our first test but only 1 of 11 in a second, where it gave 0.1 to 2 times the measured one, and it was far too high for a ferromagnetic iodide."}, "notes": ["The couplings are from the energies of collinear orders, with the relaxed crystal held. 16 runs were made, in cells of up to 22 atoms. The k-meshes have 18 to 30 points.", "The magnons are from linear spin-wave theory without anisotropy.", "The Curie–Weiss temperature is much rougher than an ordering temperature, and can have the wrong sign where couplings compete.", "A coupling's neighbours are the number of such pairs that an atom of its first site has, on average.", "With the same couplings, quantum spins S would have mean-field and Curie–Weiss temperatures (S + 1)/S times as large as these classical ones.", "With a U the couplings and magnons may still be too strong. Classical spins order too low, which can hide that in the temperature.", "The remaining notes are on the crystal's structure and ground state.", "In our tests on five chlorides and bromides, the gap in r²SCAN with a U was up to 1.5 eV too narrow.", "r²SCAN+U+rVV10 can choose the wrong magnetic order, or give one to a crystal that really has none."], "caution": "The crystal's structure or ground state is in some doubt; see the notes after the results.", "values": {"neel_temperature_K": 30, "mean_field_temperature_K": 47, "curie_weiss_temperature_K": -60, "model_keeps_the_order": true, "magnon_bandwidth_meV": 5.6, "fastest_magnon_speed_km_per_s": 2.9, "slowest_magnon_speed_km_per_s": 1.7, "mean_spins_with_what_they_induce_μB": {"Fe": 5.0}, "chief_couplings": [{"pair": "Fe–Fe", "distance_Å": 4.77, "neighbours": 2, "spins": "opposed", "J_meV": -1.08}, {"pair": "Fe–Fe", "distance_Å": 5.12, "neighbours": 1, "spins": "parallel", "J_meV": -0.71}, {"pair": "Fe–Fe", "distance_Å": 6.43, "neighbours": 2, "spins": "opposed", "J_meV": -3.79}, {"pair": "Fe–Fe", "distance_Å": 6.57, "neighbours": 2, "spins": "parallel", "J_meV": 0.62}, {"pair": "Fe–Fe", "distance_Å": 7.28, "neighbours": 1, "spins": "parallel", "J_meV": -1.41}, {"pair": "Fe–Fe", "distance_Å": 7.91, "neighbours": 2, "spins": "parallel", "J_meV": -0.44}, {"pair": "Fe–Fe", "distance_Å": 7.96, "neighbours": 4, "spins": "opposed", "J_meV": -1.03}]}, "structure": {"cell": {"a": 13.808, "b": 7.906, "c": 6.567, "beta": 95.28}, "sites": [["Ca", "2a", 0, 0, 0], ["Fe", "4i", 0.1806, 0, 0.6291], ["Br", "4i", 0.1785, 0, 0.2676], ["Br", "4i", 0.3407, 0, 0.7613], ["Br", "8j", 0.0926, 0.2363, 0.7434]], "relaxed_in": "r²SCAN+U+rVV10 (U = 2.5 eV on Fe)", "starting_structure": "a calculated one from the Alexandria database"}, "ground_state": {"method": "r²SCAN+U+rVV10", "program": "dft", "energy_above_hull_meV_per_atom": 46, "magnetic_order": "antiferromagnetic"}, "notes_on_the_results": {"notes": ["They are fitted to E = −Σ J e·e over pairs of unit vectors, so a positive J favours parallel spins. There are 7 couplings, out to 8.0 Å, which take in those of longer bonds. The fit misses the energies by 0.04 meV per spin, where those energies span 14 meV per spin.", "All of one atom's couplings add up to: Fe +12.1 meV. In such a sum each counts as positive where it favours this order. In the model, parallel spins lie 14 meV per spin above this order, with the structure held.", "In the model this order is stable against every small turn, so no spiral, canting or other order lies lower.", "The remaining notes are on the crystal's structure and ground state.", "The crystal's relaxation moved far from the starting structure."]}, "run_times": {"this_property": ["r²SCAN+U+rVV10 single point, 14 runs (22 atoms, 18 k-points, spin-polarised): 6 to 20 s each on 16 vCPUs, summing to 3.1 min.", "r²SCAN+U+rVV10 single point, 2 runs (11 atoms, 30 k-points, spin-polarised): 30 to 36 s each on 4 vCPUs (Intel Xeon).", "UppASD, classical Heisenberg Monte Carlo temperature scan with the model's ground state and spin waves (4 spins and 28 couplings per cell, supercells of some thousands of spins): 15 s on 16 vCPUs (AMD EPYC).", "Together these used 59 vCPU-minutes."]}}